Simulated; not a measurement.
{"formula": "Hf3Zr3PtBi2", "space_group": "P-62m", "property": "relaxed structure and formation energy", "method": {"name": "r²SCAN", "program": "our DFT code", "known_error": "On compounds other than oxides and halides in our tests, it missed measured formation enthalpies by 0.06 eV per atom and volumes by 1.6% on average. Its competing phases and elements may have used any of our builds. Put on one zero, their energies agreed within 0.13 meV per atom in nine of ten, but about one magnetic run in fifty ended in another state."}, "notes": ["A learned potential took the relaxation's first steps, and DFT finished it. No distortion of lower symmetry was looked for, except any that an order of spins or orbitals brings, so the crystal may be unstable against one.", "The values with spin–orbit coupling rest on a further run, with no atom moved. All the others leave it out. In our tests on six compounds, our DFT code and VASP differed by 0.01 eV per atom on average in the coupling's effect on the formation energy.", "The hull is built from a list of measured and predicted phases of these elements, in the same method. Most of those were relaxed by a learned potential and then loosely by DFT, which in a few left the potential's cell as it was.", "In our tests the cohesive energies of 22 transition metals missed by 0.4 eV per atom on average, and a compound carries its elements' errors in proportion.", "Without spin–orbit coupling, which lowers free atoms of Tl, Pb, Bi and Po, the cohesive energy is too high.", "The states at the Fermi level are averaged over about 0.1 eV.", "The formation energy is relative to hcp Hf, ω-Zr (lower in r²SCAN than its usual form), fcc Pt and rhombohedral Bi.", "Our list of phases has no other structure of this formula, so none was compared."], "values": {"formation_energy_eV_per_atom": -0.575, "energy_above_hull_meV_per_atom": 0, "cohesive_energy_eV_per_atom": 5.73, "band_gap_eV": 0.0, "states_at_fermi_level_per_eV_per_atom": 0.56, "unenhanced_sommerfeld_coefficient_mJ_per_K2_per_mol_of_atoms": 1.31, "density_g_per_cm3": 11.74, "volume_Å3_per_atom": 22.36, "magnetic_order": "none", "formation_energy_with_spin_orbit_eV_per_atom": -0.559, "band_gap_with_spin_orbit_eV": 0.0, "states_at_fermi_level_with_spin_orbit_per_eV_per_atom": 0.56, "dimensions_of_bonding": 3, "is_polar": false, "nearest_neighbours_Å": {"Hf–Pt": 2.68, "Hf–Bi": 3.04, "Zr–Bi": 3.05}, "neighbours": {"Hf": "2 Pt at 2.68 Å (88° apart), 2 Bi at 3.04 Å, 6 Zr (4 at 3.33 and 2 at 3.37 Å) and 4 Hf (2 at 3.34 and 2 at 3.73 Å)", "Zr": "4 Bi at 3.05 Å, 1 Pt at 3.16 Å, 6 Hf (4 at 3.33 and 2 at 3.37 Å) and 2 Zr at 3.73 Å", "Pt": "6 Hf at 2.68 Å and 3 Zr at 3.16 Å", "Bi": "3 Hf at 3.04 Å and 6 Zr at 3.05 Å"}, "shortest_distances_of_other_pairs_Å": {"Pt–Pt": 3.73, "Bi–Bi": 3.73}, "lowest_mixture_of_other_formulas": [{"formula": "Zr10Bi7", "space_group": "P-31m", "share_of_atoms": 0.472, "formation_energy_eV_per_atom": -0.463, "structure_is_by_analogy": true}, {"formula": "Hf2Pt", "space_group": "Fd-3m", "share_of_atoms": 0.333, "formation_energy_eV_per_atom": -0.846, "structure_is_by_analogy": true}, {"formula": "Hf", "share_of_atoms": 0.111}, {"formula": "Zr2Bi", "space_group": "I4/mmm", "share_of_atoms": 0.083, "formation_energy_eV_per_atom": -0.416, "structure_is_by_analogy": true}], "energy_above_that_mixture_meV_per_atom": -40}, "structure": {"cell": {"a": 7.893, "c": 3.73}, "sites": [["Hf", "3f", 0.2446, 0, 0], ["Zr", "3g", 0.5998, 0, 0.5], ["Pt", "1b", 0, 0, 0.5], ["Bi", "2c", "1/3", "2/3", 0]], "relaxed_in": "r²SCAN", "before_relaxation": {"source": "a calculated one from the Open Quantum Materials Database", "space_group": "P-62m", "cell": {"a": 7.939, "c": 3.717}, "sites": [["Hf", "3f", 0.2454, 0, 0], ["Zr", "3g", 0.6016, 0, 0.5], ["Pt", "1b", 0, 0, 0.5], ["Bi", "2c", "1/3", "2/3", 0]]}}, "notes_on_the_results": {"notes": ["The relaxed crystal is itself among the listed phases, one from OQMD.", "No lower state came from starting with parallel or opposed spins."]}, "run_times": {"relaxation_and_ground_state": ["The learned potential PET-MAD, first guess at the structure, which DFT may not use (9 atoms): 12 s on 4 vCPUs (AMD EPYC).", "Our DFT code, r²SCAN single point, 8 runs (9 atoms): from 14 s (250 k-points, light settings) to 52 s (250 k-points, spin-polarised, light settings) on 4 vCPUs (AMD EPYC), summing to 3.6 min.", "Our DFT code, r²SCAN single point, 4 runs (18 atoms, spin-polarised, light settings): from 21 s (5×5×5 k-mesh) to 47 s (180 k-points) on 16 vCPUs (AMD EPYC), summing to 2.5 min.", "Our DFT code, r²SCAN relaxation (9 atoms, 250 k-points, 5 steps): 28 s on 4 vCPUs (AMD EPYC).", "Our DFT code, r²SCAN single point with band energies (9 atoms, 275 k-points, bands at 132 k-points): 13 s on 16 vCPUs (AMD EPYC).", "Our DFT code, r²SCAN single point with density of states (9 atoms, 128 k-points, 1,024-point k-mesh for the density of states): 31 s on 4 vCPUs (AMD EPYC).", "Our DFT code, r²SCAN+SOC single point with density of states (9 atoms, 128 k-points, 1,024-point k-mesh for the density of states): 49 s on 16 vCPUs (Intel Xeon).", "Together these used 76 vCPU-minutes."]}}